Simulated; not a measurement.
{"formula": "Ca3Rh4Sb4", "space_group": "Immm", "property": "orbital make-up of the electronic states", "method": {"name": "r²SCAN, with Löwdin's projections of the states", "program": "our DFT code", "known_error": "In our tests on 61 crystals, our DFT code and VASP agreed within 0.05 eV on a centre and 1 point on a share nine times in ten, but another choice of orbitals often changes a share by 10 to 60% of itself, and typically moves a centre by 0.1 eV, or by 0.3 for an early metal's d and 0.7 for a metal's p."}, "notes": ["Our DFT code projects the states on free atoms' orbitals, made orthogonal by Löwdin's method, and our own script averages over energy, so counts and shares are approximate.", "A shell's centre is the mean energy of the middle 80% of its filled states, over all its element's atoms, and its marks are the means around their 10% and 90% points. Its count includes its share of the bonds, so a formally empty shell has one too.", "Energies are from the Fermi level, and states are counted down to −12 eV, or −17 for Sb 5s and Sb 5p. A shell may have gaps between its marks, so its centre is a mean and needn't be a level. Weight in a distant band can pull a mark far out, and the centre too.", "Densities of states are of both spins, and are converged to about 5%, except beside narrow peaks and in dips. Those at the Fermi level are averaged over about 0.1 eV, so beside a steep edge they take in its tail.", "The rest of the states lies in shells that aren't named, such as most elements' outer s, or in no orbital, as between the atoms. Most metals' empty p shells aren't projected on, so their neighbours' counts and shares take in part of that weight.", "The empty d shell of Ca is projected on for the shares, and not for the counts.", "The d shell of Ca is wide enough to take in part of the neighbours' states, so its weight at the Fermi level can be too high.", "These states are calculated without spin–orbit coupling, which would split Sb 5p."], "values": {"filled_shells": {"Rh 4d": {"electrons_per_atom": 8.6, "centre_eV": -2.19, "lower_mark_eV": -4.2, "upper_mark_eV": -0.7}, "Sb 5s": {"electrons_per_atom": 1.6, "centre_eV": -9.93, "lower_mark_eV": -10.8, "upper_mark_eV": -5.9}, "Sb 5p": {"electrons_per_atom": 3.8, "centre_eV": -3.34, "lower_mark_eV": -5.1, "upper_mark_eV": -0.8}}, "states_at_the_fermi_level_per_eV_per_atom": 0.66, "mean_states_per_eV_per_atom_in_ranges_from_the_fermi_level": {"−1.5 to 0 eV": 0.95, "−0.3 to 0 eV": 0.66, "0 to 0.3 eV": 0.49, "0 to 1.5 eV": 0.41}, "shares_at_the_fermi_level_percent": {"Rh 4d": 48, "Sb 5p": 30, "Ca 3d": 14, "Sb 5s": 1, "the rest": 6}, "states_at_the_fermi_level_per_eV_per_atom_of_its_element": {"Ca 3d": 0.34, "Rh 4d": 0.88, "Sb 5s": 0.027, "Sb 5p": 0.54}}, "structure": {"cell": {"a": 4.367, "b": 7.421, "c": 14.263}, "sites": [["Ca", "2a", 0, 0, 0], ["Ca", "4j", 0.5, 0, 0.374], ["Rh", "8l", 0, 0.3027, 0.3215], ["Sb", "4h", 0, 0.2003, 0.5], ["Sb", "4i", 0, 0, 0.2202]], "relaxed_in": "r²SCAN", "starting_structure": "a calculated one from the Alexandria database"}, "ground_state": {"method": "r²SCAN", "program": "our DFT code", "energy_above_hull_meV_per_atom": 65, "magnetic_order": "none"}, "notes_on_the_results": {"notes": ["Within 1.5 eV of the Fermi level the density of states, per eV and atom and averaged over about 0.1 eV, is highest (1.59) at −1.40 eV. It stays above half of that from −2.43 to −0.73 eV, which reaches beyond those 1.5 eV. Within 1.5 eV of the Fermi level it is lowest (0.33) at the upper end of that range."]}, "run_times": {"this_property": ["Our DFT code, r²SCAN single point with density of states, 2 runs (11 atoms, 9×9×9 k-mesh, 16×16×16 k-mesh for the density of states): 89 s each on 16 vCPUs (AMD EPYC).", "Of these, the runs added for the analysis of the shells (methods run: r²SCAN) used 24 vCPU-minutes.", "Of these, the runs added for the analysis of the Fermi level (methods run: r²SCAN) used 24 vCPU-minutes.", "A calculation may also rest on runs that weren't added for it."]}}